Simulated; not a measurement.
{"formula": "ZnTa2O6", "space_group": "P321", "property": "electronic permittivity and Born charges", "method": {"name": "HSE06 perturbation theory, with the ions held, on the structure from r²SCAN", "program": "dft", "known_error": "In our tests of HSE06 on 19 crystals without moments, the electronic permittivity was typically 2% from the measured one, and at worst 35% too low."}, "notes": ["The indices and the reflectance, at normal incidence, hold well below the gap and above the vibrations, and the polarisability is by Clausius and Mossotti's relation. A single permittivity is a mean over directions, and the single index and the reflectance follow from the mean electronic permittivity. The principal indices are listed lowest first, and the birefringence is their spread.", "Tensors have x along a and y in the plane of a and b, and a Born tensor is that of the atom at its site's listed position, with a row for each direction of the field. An element's sites are numbered in the structure's order.", "The structure's stability wasn't tested in HSE06.", "The values leave out spin–orbit coupling.", "The remaining notes are on the crystal's structure and ground state.", "In a wide-gap oxide of Ti, V, Nb, Ta, Mo or W, the gap in r²SCAN is typically 0 to 15% below the measured edge of absorption, by our tests."], "values": {"electronic_permittivity": 4.78, "refractive_index": 2.19, "principal_refractive_indices": [2.151, 2.151, 2.256], "birefringence": 0.105, "reflectance_below_the_gap": 0.139, "electronic_polarisability_Å3_per_formula_unit": 13.3, "electronic_permittivity_tensor": [[4.63, 0, 0], [0, 4.63, 0], [0, 0, 5.09]], "born_charges_e": [{"site": "Zn1", "mean": 2.56, "tensor": [[2.59, 0, 0], [0, 2.59, 0], [0, 0, 2.52]]}, {"site": "Zn2", "mean": 2.57, "tensor": [[2.7, 0.12, 0], [-0.12, 2.7, 0], [0, 0, 2.32]]}, {"site": "Ta1", "mean": 7.08, "tensor": [[6.69, 0, 0], [0, 6.53, 0.01], [0, -0.3, 8.03]]}, {"site": "Ta2", "mean": 7.02, "tensor": [[6.32, 0, 0], [0, 7.14, 0.23], [0, -0.36, 7.62]]}, {"site": "O1", "mean": -2.77, "tensor": [[-2.48, 0.64, 1.33], [0.74, -2.78, -1.14], [1.42, -1.41, -3.04]]}, {"site": "O2", "mean": -2.74, "tensor": [[-2.21, -0.67, 1.07], [-0.67, -2.95, 1.25], [1.14, 1.57, -3.05]]}, {"site": "O3", "mean": -2.83, "tensor": [[-2.21, -0.61, -0.86], [-0.48, -3.36, -1.5], [-0.95, -1.71, -2.92]]}]}, "structure": {"cell": {"a": 8.702, "c": 4.572}, "sites": [["Zn", "1a", 0, 0, 0], ["Zn", "2d", "1/3", "2/3", 0.4902], ["Ta", "3e", 0.6371, 0, 0], ["Ta", "3f", 0.3027, 0, 0.5], ["O", "6g", 0.0995, 0.541, 0.7392], ["O", "6g", 0.111, 0.8786, 0.7624], ["O", "6g", 0.2105, 0.7805, 0.2557]], "relaxed_in": "r²SCAN", "starting_structure": "a calculated one from the Alexandria database"}, "ground_state": {"method": "r²SCAN", "program": "dft", "energy_above_hull_meV_per_atom": 17, "magnetic_order": "none"}, "notes_on_the_results": {"notes": ["The remaining notes are on the crystal's structure and ground state.", "The crystal lies 17 meV per atom above another structure of this formula, a measured one (COD 2002311) in space group Pbcn."]}, "run_times": {"this_property": ["HSE06 single point (27 atoms, 16 k-points): 27 s on 16 vCPUs (AMD EPYC).", "HSE06 DFPT permittivity and Born charges with their ground state (27 atoms, 16 k-points, further k-points of its own for the field's response): 1.7 min on 16 vCPUs (AMD EPYC).", "Together these used 35 vCPU-minutes."]}}